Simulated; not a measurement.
{"formula": "La2O3", "space_group": "P-3m1", "property": "relaxed structure and ground state", "method": {"name": "r²SCAN0", "program": "dft", "in_general": "The crystal is relaxed with density functional theory in a plane-wave PAW code, using r²SCAN0, a hybrid of r²SCAN with a quarter of exact exchange, with spin. DFT starts from a learned potential's guess (PET-MAD or PET-OMat) where that lies near the starting structure, and from the starting structure too where the guess goes far. A few collinear magnetic orders are tried wherever a moment survives, and the relaxation keeps the starting symmetry unless such an order lowers it. All this is at 0 K, for perfectly ordered crystals, without zero-point energy, spin–orbit coupling, a Hubbard U or long-range dispersion forces. Here r²SCAN relaxes each crystal first and searches its magnetic orders. r²SCAN0 then relaxes it again on a coarser k-mesh, and its energy is corrected to the usual mesh by the change that r²SCAN shows between the two. In HSE06, where we tested it, that leaves an error of about 2 meV per atom in an insulator, and up to 20 in a metal. Where both functionals give a crystal no moments and a gap of over 0.15 eV, and r²SCAN shows that the coarser mesh displaces its structure, that is corrected in the same way."}, "structure": {"cell": {"a": 3.921, "c": 6.112}, "sites": [["La", "2d", "1/3", "2/3", 0.2465], ["O", "1a", 0, 0, 0], ["O", "2d", "1/3", "2/3", 0.6461]], "relaxed_in": "r²SCAN0", "starting_structure": "a calculated one from the Materials Project", "before_relaxation": {"space_group": "P-3m1", "cell": {"a": 3.931, "c": 6.112}, "sites": [["La", "2d", "1/3", "2/3", 0.2462], ["O", "1a", 0, 0, 0], ["O", "2d", "1/3", "2/3", 0.6459]]}}, "values": {"volume_Å3_per_atom": 16.28, "density_g_per_cm3": 6.65, "formation_energy_eV_per_atom": -3.749, "band_gap_eV": 6.27, "least_direct_gap_eV": 6.39, "magnetic_order": "none"}, "notes_on_the_results": {"notes": ["Relaxed La₂O₃: space group P-3m1, 5 atoms in the primitive cell, 16.28 Å³ per atom, 6.65 g/cm³", "Neighbours: La has 7 O (3 at 2.36, 1 at 2.44 and 3 at 2.72 Å). O1 has 6 La at 2.72 Å. O2 has 4 La (3 at 2.36 and 1 at 2.44 Å). The shortest La–La distance is 3.77 Å.", "Formation energy: −3.749 eV per atom, from double hcp La (space group P6_3/mmc) and O₂ molecules.", "Magnetism: no moments.", "r²SCAN had relaxed the crystal to 16.43 Å³ per atom.", "Band gap (r²SCAN0): 6.27 eV, indirect, from L to K. The least direct gap is 6.39 eV, at K. On this structure r²SCAN's gap is 4.22 eV, and its least direct gap is 4.34 eV."]}, "run_times": {"this_calculation": ["r²SCAN single point, 4 runs (5 atoms): from 3 s (48 k-points) to 6 s (450 k-points) on 4 vCPUs, summing to 17 s.", "r²SCAN relaxation (5 atoms, 144 k-points, 6 steps): 5 s on 4 vCPUs (Intel Xeon 6975P-C).", "r²SCAN0 relaxation (5 atoms, 48 k-points, 5 steps): 14 s on 16 vCPUs (AMD EPYC).", "r²SCAN single point with band energies, 4 runs (5 atoms, 144 k-points): from 4 s (bands at 101 k-points) to 4 s (bands at 21 k-points) on 4 vCPUs (AMD EPYC), summing to 16 s.", "r²SCAN0 single point with band energies (5 atoms, 75 k-points, bands at 5 k-points): 5 s on 16 vCPUs (AMD EPYC).", "Together these used 7.6 vCPU-minutes."]}}